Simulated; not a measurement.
{"formula": "Sr3Pd4Sn4", "space_group": "Immm", "property": "orbital make-up of the electronic states", "method": {"name": "r²SCAN, with Löwdin's projections of the states", "program": "our DFT code", "known_error": "In our tests on 61 crystals, our DFT code and VASP agreed within 0.05 eV on a centre and 1 point on a share nine times in ten, but another choice of orbitals often changes a share by 10 to 60% of itself, and typically moves a centre by 0.1 eV, or by 0.3 for an early metal's d and 0.7 for a metal's p."}, "notes": ["Our DFT code projects the states on free atoms' orbitals, made orthogonal by Löwdin's method, and our own script averages over energy, so counts and shares are approximate.", "A shell's centre is the mean energy of the middle 80% of its filled states, over all its element's atoms, and its marks are the means around their 10% and 90% points. Its count includes its share of the bonds, so a formally empty shell has one too.", "Energies are from the Fermi level, and states are counted down to −12 eV, or −17 for Sn 5s and Sn 5p. A shell may have gaps between its marks, so its centre is a mean and needn't be a level. Weight in a distant band can pull a mark far out, and the centre too.", "Densities of states are of both spins, and are converged to about 5%, except beside narrow peaks and in dips. Those at the Fermi level are averaged over about 0.1 eV, so beside a steep edge they take in its tail.", "The rest of the states lies in shells that aren't named, such as most elements' outer s, or in no orbital, as between the atoms. Most metals' empty p shells aren't projected on, so their neighbours' counts and shares take in part of that weight.", "The empty d shell of Sr is projected on for the shares, and not for the counts.", "The d shell of Sr is wide enough to take in part of the neighbours' states, so its weight at the Fermi level can be too high.", "These states are calculated without spin–orbit coupling, which would split Sn 5p."], "values": {"filled_shells": {"Pd 4d": {"electrons_per_atom": 9.5, "centre_eV": -3.01, "lower_mark_eV": -4.2, "upper_mark_eV": -1.9}, "Sn 5s": {"electrons_per_atom": 1.5, "centre_eV": -7.45, "lower_mark_eV": -8.7, "upper_mark_eV": -2.7}, "Sn 5p": {"electrons_per_atom": 3.1, "centre_eV": -2.33, "lower_mark_eV": -4.6, "upper_mark_eV": -0.3}}, "states_at_the_fermi_level_per_eV_per_atom": 0.46, "mean_states_per_eV_per_atom_in_ranges_from_the_fermi_level": {"−1.5 to 0 eV": 0.54, "−0.3 to 0 eV": 0.55, "0 to 0.3 eV": 0.45, "0 to 1.5 eV": 0.43}, "shares_at_the_fermi_level_percent": {"Sn 5p": 49, "Sr 4d": 22, "Pd 4d": 19, "Sn 5s": 3, "the rest": 7}, "states_at_the_fermi_level_per_eV_per_atom_of_its_element": {"Sr 4d": 0.36, "Pd 4d": 0.24, "Sn 5s": 0.033, "Sn 5p": 0.61}}, "structure": {"cell": {"a": 4.665, "b": 4.623, "c": 26.427}, "sites": [["Sr", "2a", 0, 0, 0], ["Sr", "4j", 0.5, 0, 0.351], ["Pd", "4i", 0, 0, 0.2486], ["Pd", "4j", 0.5, 0, 0.1012], ["Sn", "4i", 0, 0, 0.447], ["Sn", "4j", 0.5, 0, 0.2009]], "relaxed_in": "r²SCAN", "starting_structure": "a calculated one from the Open Quantum Materials Database"}, "ground_state": {"method": "r²SCAN", "program": "our DFT code", "energy_above_hull_meV_per_atom": 27, "magnetic_order": "none"}, "notes_on_the_results": {"notes": ["Within 1.5 eV of the Fermi level the density of states, per eV and atom and averaged over about 0.1 eV, is highest (0.62) at −1.00 eV. Within 1.5 eV of the Fermi level it is lowest (0.34) at the upper end of that range."]}, "run_times": {"this_property": ["Our DFT code, r²SCAN single point with density of states, 2 runs (11 atoms, 8×8×8 k-mesh, 15×15×15 k-mesh for the density of states): 81 to 87 s each on 16 vCPUs (AMD EPYC).", "Of these, the runs added for the analysis of the shells (methods run: r²SCAN) used 23 vCPU-minutes.", "Of these, the runs added for the analysis of the Fermi level (methods run: r²SCAN) used 22 vCPU-minutes.", "A calculation may also rest on runs that weren't added for it."]}}